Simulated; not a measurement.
{"formula": "NiPtIrO6", "space_group": "P-31c", "property": "relaxed structure and formation energy", "method": {"name": "r²SCAN+U (U = 2.4 eV on Ni)", "program": "our DFT code", "known_error": "On oxides and halides with a U in our tests, it missed measured formation enthalpies by 0.03 eV per atom and volumes by 1% on average. Its competing phases and elements may have used any of our builds. Put on one zero, their energies agreed within 0.13 meV per atom in nine of ten, but about one magnetic run in fifty ended in another state."}, "notes": ["A learned potential took the relaxation's first steps, and DFT finished it. No distortion of lower symmetry was looked for, except any that an order of spins or orbitals brings, so the crystal may be unstable against one.", "The hull is built from a list of measured and predicted phases of these elements, in the same method. Most of those were relaxed by a learned potential and then loosely by DFT, which in a few left the potential's cell as it was.", "The energies of the metals with a U, and of O₂, F₂ and Cl₂, each have a shift that is fitted to measured formation enthalpies.", "The states at the Fermi level are averaged over about 0.1 eV.", "The formation energy is relative to Ni's fitted energy, fcc Pt, fcc Ir and O₂'s fitted energy.", "Our list of phases has no other structure of this formula, so none was compared.", "The magnetic orders were compared without spin–orbit coupling, which is strong on Ir, and can change which is lowest.", "r²SCAN+U can choose the wrong magnetic order, or give one to a crystal that really has none."], "caution": "Some of these results are doubtful; see the notes after them.", "values": {"formation_energy_eV_per_atom": -0.819, "energy_above_hull_meV_per_atom": 91, "band_gap_eV": 0.0, "states_at_fermi_level_per_eV_per_atom": 0.13, "unenhanced_sommerfeld_coefficient_mJ_per_K2_per_mol_of_atoms": 0.32, "density_g_per_cm3": 9.29, "volume_Å3_per_atom": 10.76, "magnetic_order": "ferrimagnetic", "kind_of_order_is_decided_in_this_method": false, "net_moment_μB_per_formula_unit": 1.0, "formation_energy_with_spin_orbit_eV_per_atom": -0.842, "band_gap_with_spin_orbit_eV": 0.0, "states_at_fermi_level_with_spin_orbit_per_eV_per_atom": null, "dimensions_of_bonding": 3, "is_polar": false, "nearest_neighbours_Å": {"Ir–O": 1.94, "Pt–O": 1.99, "Ni–O": 2.09}, "neighbours": {"Ni": "6 O at 2.09 Å [NiO₆ octahedron, angles 85 to 95°]", "Pt": "6 O at 1.99 Å [PtO₆ octahedron, angles 82 to 95°]", "Ir": "6 O at 1.94 Å [IrO₆ octahedron, angles 85 to 93°]", "O": "1 Ir at 1.94 Å, 1 Pt at 1.99 Å and 1 Ni at 2.09 Å"}, "shortest_distances_of_other_pairs_Å": {"Pt–Ir": 2.94, "Ni–Pt": 3.65, "Ni–Ir": 3.65}, "lowest_mixture_of_other_formulas": [{"formula": "NiIrO4", "space_group": "Cmmm", "share_of_atoms": 0.667, "formation_energy_eV_per_atom": -1.003, "structure_is_from": "OQMD"}, {"formula": "PtO2", "space_group": "Pnnm", "share_of_atoms": 0.333, "formation_energy_eV_per_atom": -0.724, "structure_is_from": "the Materials Project"}], "energy_above_that_mixture_meV_per_atom": 91}, "structure": {"cell": {"a": 5.092, "c": 8.625}, "sites": [["Ni", "2b", 0, 0, 0], ["Pt", "2c", "1/3", "2/3", 0.25], ["Ir", "2d", "2/3", "1/3", 0.25], ["O", "12i", 0.008, 0.3525, 0.6277]], "relaxed_in": "r²SCAN+U (U = 2.4 eV on Ni)", "before_relaxation": {"source": "a calculated one from the Alexandria database", "space_group": "P-31c", "cell": {"a": 5.16, "c": 8.767}, "sites": [["Ni", "2b", 0, 0, 0], ["Pt", "2c", "1/3", "2/3", 0.25], ["Ir", "2d", "2/3", "1/3", 0.25], ["O", "12i", 0.0072, 0.3507, 0.6284]]}}, "notes_on_the_results": {"notes": ["The values with spin–orbit coupling rest on a further run, with no atom moved and the spins started along c. All the others leave it out. In our tests on six compounds, our DFT code and VASP differed by 0.01 eV per atom on average in the coupling's effect on the formation energy. The states vary steeply with energy near the Fermi level, so their average can be far from the density at that level itself.", "Through its 6 O, Ni shares corners with 6 Pt and 6 Ir. Through its 6 O, Pt shares edges with 3 Ir, and corners with 6 Ni. Through its 6 O, Ir shares edges with 3 Pt, and corners with 6 Ni.", "The magnetic order is undecided, since the lowest states are too close to rank with confidence.", "The gap depends on the order: in r²SCAN+U and on the same k-points, another state, with opposed spins and no net moment, has a gap of 0.28 eV.", "The Ni and Ir ions lie on a symmetry axis and, by a rough count from the net moment, may have their d level partly filled, and no run started from a Jahn–Teller distortion that alternates from ion to ion. So r²SCAN+U could have missed a gap that needs such a distortion, or an order of the orbitals or charges.", "Occupations of the d shells' natural orbitals, out of 1 for each spin, with U = 2.4 eV on Ni: Ni, majority 0.99 × 3, 0.98 × 2 and minority 1.00, 0.99 × 2, 0.14 × 2.", "The electrons with a U may settle in several states, and this is the lowest that a search found in this cell.", "It has no gap, as the valence and conduction bands overlap, by at least 0.22 eV.", "With spin–orbit coupling it has no gap, as the valence and conduction bands, of both spins together, overlap by at least 0.09 eV. Without it there is none, as they overlap by at least 0.22 eV. The two overlaps come from different k-points, so a change in them needn't all be the coupling's.", "The crystal comes out as a metal with its U, which suits insulators: a U favours moments, and an order of charges or orbitals that would open a gap can be missed."]}, "run_times": {"relaxation_and_ground_state": ["The learned potential PET-OMat, first guess at the structure, which DFT may not use (18 atoms): 7 s on 4 vCPUs (Intel Xeon).", "Our DFT code, r²SCAN+U single point, 2 runs (18 atoms, 48 k-points, spin-polarised): 16 to 17 s each on 4 vCPUs (AMD EPYC).", "Our DFT code, r²SCAN+U search for the lowest filling of the orbitals, 2 runs (18 atoms, 18 k-points, spin-polarised, light settings): 18 to 39 s each on 4 vCPUs (AMD EPYC).", "Our DFT code, r²SCAN+U relaxation (18 atoms, 320 k-points, spin-polarised, 6 steps): 25 s on 16 vCPUs (AMD EPYC).", "Our DFT code, r²SCAN+U single point, 3 runs (18 atoms, light settings): from 11 s to 12 s (both of those: 48 k-points, spin-polarised) on 4 vCPUs (AMD EPYC), summing to 35 s.", "Our DFT code, r²SCAN+U single point, 27 runs (spin-polarised): from 9 s (18 atoms, 196 k-points, light settings) to 67 s (36 atoms, 300 k-points) on 16 vCPUs, summing to 8.4 min.", "Our DFT code, r²SCAN+U relaxation, 2 runs (spin-polarised): 27 s (18 atoms, 320 k-points, 6 steps) and 48 s (36 atoms, 54 k-points, 8 steps) on 16 vCPUs (AMD EPYC).", "Our DFT code, r²SCAN+U single point with band energies, 5 runs (18 atoms, 600 k-points, spin-polarised): from 19 s (bands at 35 k-points) to 37 s (bands at 475 k-points) on 16 vCPUs (AMD EPYC), summing to 2.2 min.", "Our DFT code, r²SCAN+U single point with density of states (18 atoms, 144 k-points, 1,152-point k-mesh for the density of states, spin-polarised): 16 s on 16 vCPUs (AMD EPYC).", "Our DFT code, r²SCAN+U+SOC single point with density of states (18 atoms, 144 k-points, 1,152-point k-mesh for the density of states): 52 s on 16 vCPUs (AMD EPYC).", "Our DFT code, r²SCAN+U+SOC single point with band energies (18 atoms, 144 k-points, bands at 17 k-points): 24 s on 16 vCPUs (AMD EPYC).", "Together these used 3.8 vCPU-hours."]}}